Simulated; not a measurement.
{"formula": "LaB3O6", "space_group": "P2_1/c", "property": "electric field gradients and quadrupole couplings", "method": {"name": "r²SCAN", "program": "dft", "known_error": "In our tests on 74 crystals, 83 quadrupole couplings of various elements lay typically 10% from the measured ones, and within 25% four times in five, though small ones can be far off."}, "notes": ["The gradients are for atoms at rest. Vzz is the tensor's principal value of largest size. A coupling is the size of eQVzz/h, for the isotope's tabulated quadrupole moment Q (Stone, IAEA, INDC(NDS)-0833, 2021). A site's number counts its element's sites in the structure's order.", "The remaining notes are on the crystal's structure and ground state.", "The measured crystal that matches it was made under high pressure, and may be only metastable at normal pressure.", "The gap in r²SCAN is typically 20 to 30% too narrow, by our tests."], "structure": {"cell": {"a": 4.242, "b": 11.734, "c": 7.313, "beta": 91.14}, "sites": [["La", "4e", 0.2194, 0.1241, 0.3815], ["B", "4e", 0.1956, 0.0937, 0.874], ["B", "4e", 0.3112, 0.6218, 0.4274], ["B", "4e", 0.3233, 0.666, 0.7887], ["O", "4e", 0.153, 0.6275, 0.6104], ["O", "4e", 0.2066, 0.524, 0.3191], ["O", "4e", 0.2206, 0.7159, 0.3079], ["O", "4e", 0.2501, 0.5904, 0.9367], ["O", "4e", 0.3329, 0.1679, 0.7367], ["O", "4e", 0.3494, 0.1206, 0.0463]], "relaxed_in": "r²SCAN", "starting_structure": "a measured one from the Crystallography Open Database"}, "values": {"sites": {"La": {"Vzz_1e21_V_per_m2": 14.1, "asymmetry": 0.73, "isotope": "139La", "quadrupole_coupling_size_MHz": 70.3, "highest_NQR_line_MHz": 14.2}, "B1": {"Vzz_1e21_V_per_m2": 0.64, "asymmetry": 0.58, "Vzz_axis": "towards a neighbouring O", "isotope": "11B", "quadrupole_coupling_size_MHz": 0.631, "highest_NQR_line_MHz": 0.333}, "B2": {"Vzz_1e21_V_per_m2": 0.51, "asymmetry": 0.12, "Vzz_axis": "towards a neighbouring O", "isotope": "11B", "quadrupole_coupling_size_MHz": 0.499, "highest_NQR_line_MHz": 0.25}, "B3": {"Vzz_1e21_V_per_m2": 0.82, "asymmetry": 0.8, "Vzz_axis": "towards a neighbouring O", "isotope": "11B", "quadrupole_coupling_size_MHz": 0.809, "highest_NQR_line_MHz": 0.445}, "O1": {"Vzz_1e21_V_per_m2": -12.3, "asymmetry": 0.07, "isotope": "17O", "quadrupole_coupling_size_MHz": 7.61, "highest_NQR_line_MHz": 2.28}, "O2": {"Vzz_1e21_V_per_m2": 8.79, "asymmetry": 0.61, "isotope": "17O", "quadrupole_coupling_size_MHz": 5.44, "highest_NQR_line_MHz": 1.53}, "O3": {"Vzz_1e21_V_per_m2": 9.27, "asymmetry": 0.47, "isotope": "17O", "quadrupole_coupling_size_MHz": 5.74, "highest_NQR_line_MHz": 1.65}, "O4": {"Vzz_1e21_V_per_m2": 5.71, "asymmetry": 0.19, "isotope": "17O", "quadrupole_coupling_size_MHz": 3.54, "highest_NQR_line_MHz": 1.05}, "O5": {"Vzz_1e21_V_per_m2": 8.31, "asymmetry": 0.58, "isotope": "17O", "quadrupole_coupling_size_MHz": 5.14, "highest_NQR_line_MHz": 1.46}, "O6": {"Vzz_1e21_V_per_m2": 9.13, "asymmetry": 0.75, "isotope": "17O", "quadrupole_coupling_size_MHz": 5.65, "highest_NQR_line_MHz": 1.56}}}, "ground_state": {"method": "r²SCAN", "program": "dft", "energy_above_hull_meV_per_atom": 2, "magnetic_order": "none"}, "notes_on_the_results": {"notes": ["By Löwdin's projections, B1's p orbital along the axis of Vzz holds 0.56 electrons, and the two across it 0.60 each on average; B2's p orbital along the axis of Vzz holds 0.60 electrons, and the two across it 0.60 each on average; B3's p orbital along the axis of Vzz holds 0.57 electrons, and the two across it 0.61 each on average. These counts move charge from anions to cations, so they compare only between sites with like neighbours, and to about 0.03 electron. In our tests an imbalance of under 0.2 electron followed the gradient poorly."]}, "run_times": {"this_property": ["r²SCAN single point with electric field gradients (40 atoms, 120 k-points): 16 s on 16 vCPUs (Intel Xeon).", "r²SCAN single point (40 atoms, 120 k-points): 19 s on 16 vCPUs (AMD EPYC).", "Together these used 9.3 vCPU-minutes."]}}